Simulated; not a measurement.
{"formula": "Sb2Se3", "space_group": "P2_1/c", "property": "orbital make-up of the electronic states", "method": {"name": "r²SCAN+rVV10, with Löwdin's projections of the states", "program": "our DFT code", "known_error": "In our tests on 61 crystals, our DFT code and VASP agreed within 0.05 eV on a centre and 1 point on a share nine times in ten, but another choice of orbitals often changes a share by 10 to 60% of itself, and typically moves a centre by 0.1 eV, or by 0.3 for an early metal's d and 0.7 for a metal's p."}, "notes": ["Our DFT code projects the states on free atoms' orbitals, made orthogonal by Löwdin's method, and our own script averages over energy, so counts and shares are approximate.", "A shell's centre is the mean energy of the middle 80% of its filled states, over all its element's atoms, and its marks are the means around their 10% and 90% points. Its count includes its share of the bonds, so a formally empty shell has one too.", "Energies are from the valence-band top, and states are counted down to −17 eV. A shell may have gaps between its marks, so its centre is a mean and needn't be a level. Weight in a distant band can pull a mark far out, and the centre too.", "The shares of the highest filled and the lowest empty state are means over any states that are degenerate with them. Those within 0.3 eV can differ, since a flatter band nearby can outweigh that state.", "The rest of the states lies in shells that aren't named, such as most elements' outer s, or in no orbital, as between the atoms.", "These states are calculated without spin–orbit coupling, which would split Sb 5p and Se 4p.", "The remaining notes are on the crystal's structure and ground state.", "Without spin–orbit coupling, a narrow gap in r²SCAN+rVV10 of a compound of Sb, Te, Hg or Tl can be too wide as well as too narrow."], "caution": "The crystal's structure or ground state is in some doubt; see the notes after the results.", "structure": {"cell": {"a": 4.282, "b": 10.232, "c": 13.724, "beta": 107.64}, "sites": [["Sb", "4e", 0.0932, 0.1746, 0.4886], ["Sb", "4e", 0.3639, 0.1816, 0.76], ["Se", "4e", 0.0968, 0.606, 0.6015], ["Se", "4e", 0.3455, 0.0909, 0.345], ["Se", "4e", 0.4089, 0.7021, 0.3798]], "relaxed_in": "r²SCAN+rVV10", "starting_structure": "a calculated one from the Open Quantum Materials Database"}, "values": {"filled_shells": {"Sb 5s": {"electrons_per_atom": 1.8, "centre_eV": -8.43, "lower_mark_eV": -13.2, "upper_mark_eV": -1.8}, "Sb 5p": {"electrons_per_atom": 2.6, "centre_eV": null, "lower_mark_eV": null, "upper_mark_eV": -1.3}, "Se 4p": {"electrons_per_atom": 4.4, "centre_eV": -2.39, "lower_mark_eV": -5.8, "upper_mark_eV": -0.6}}, "shares_within_0.3_eV_of_the_valence_band_top_percent": {"Se 4p": 79, "Sb 5p": 11, "Sb 5s": 8, "the rest": 2}, "shares_within_0.3_eV_of_the_conduction_band_bottom_percent": {"Sb 5p": 54, "Se 4p": 29, "Sb 5s": 6, "the rest": 11}, "shares_of_the_highest_filled_state_percent": {"Se 4p": 82, "Sb 5s": 9, "Sb 5p": 7, "the rest": 2}, "shares_of_the_lowest_empty_state_percent": {"Sb 5p": 60, "Se 4p": 20, "Sb 5s": 3, "the rest": 16}}, "ground_state": {"method": "r²SCAN+rVV10", "program": "our DFT code", "energy_above_hull_meV_per_atom": 25, "magnetic_order": "none"}, "notes_on_the_results": {"notes": ["Part of Sb 5p lies far down, among the s bands, which pull its lower mark down to −10.7 eV, and can pull its centre too, which comes out at −3.76 eV, so neither is given as a value.", "The remaining notes are on the crystal's structure and ground state.", "The crystal lies 25 meV per atom above another structure of this formula, a measured one (COD 1537807) in space group Pnma, whose strongest bonds, judged by their lengths, form chains."]}, "run_times": {"this_property": ["Our DFT code, r²SCAN+rVV10 single point with density of states (20 atoms, 54 k-points, 390-point k-mesh for the density of states): 87 s on 16 vCPUs (AMD EPYC)."]}}